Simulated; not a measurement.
{"formula": "C11H17NO2", "space_group": "P2_1", "property": "relaxed structure and formation energy", "method": {"name": "r²SCAN+rVV10", "program": "dft", "known_error": "On molecular and organic crystals with hydrogen in our tests, none with a Hubbard U, it put 14 formation energies 0.1 eV per atom below their measured enthalpies, and made volumes 5% too small, on average. Its competing phases and elements may have used any of our builds. Put on one zero, their energies agreed within 0.13 meV per atom in nine of ten, but about one magnetic run in fifty ended in another state."}, "notes": ["The hull is built from a list of measured and predicted phases of these elements, in the same method. Most of those were relaxed by a learned potential and then loosely by DFT, which in a few left the potential's cell as it was.", "The formation energy leaves out zero-point energy, which matters with so much hydrogen, and in our tests those of compounds rich in N–H bonds lay 0.06 to 0.19 eV per atom below their measured enthalpies.", "The cohesive energy is relative to free atoms, and not to free molecules.", "An organic compound can lie far above the hull and still keep, since its bonds change only over high barriers.", "The groups are judged by their atoms' distances, and leave out bonds to metals.", "A label such as C1 counts that element's sites, in the structure's order.", "The formation energy is relative to graphite, H₂ molecules, O₂ molecules and N₂ molecules.", "Our list of phases has no other structure of this formula, so none was compared.", "In a crystal of molecules, the gap in r²SCAN+rVV10 was typically 35 to 45% narrower than by G₀W₀ in our tests."], "structure": {"cell": {"a": 7.904, "b": 5.297, "c": 12.009, "beta": 94.8}, "sites": [["C", "2a", -0.0035, 0, 0.3888], ["C", "2a", 0.1088, 0.868, 0.3097], ["C", "2a", 0.1376, 0.6731, 0.957], ["C", "2a", 0.1867, 0.4171, 0.6313], ["C", "2a", 0.173, 0.8694, 0.8854], ["C", "2a", 0.2108, 0.6694, 0.0663], ["C", "2a", 0.2824, 0.0615, 0.9246], ["C", "2a", 0.2816, 0.9988, 0.306], ["C", "2a", 0.3192, 0.8627, 0.1066], ["C", "2a", 0.3546, 0.0582, 0.0342], ["C", "2a", 0.3941, 0.8664, 0.2257], ["H", "2a", 0.0042, 0.2045, 0.3769], ["H", "2a", 0.0434, 0.9595, 0.4754], ["H", "2a", 0.0458, 0.8737, 0.225], ["H", "2a", 0.0512, 0.5226, 0.9292], ["H", "2a", 0.1131, 0.8763, 0.8007], ["H", "2a", 0.1782, 0.586, 0.4113], ["H", "2a", 0.1948, 0.2099, 0.6321], ["H", "2a", 0.182, 0.5159, 0.1214], ["H", "2a", 0.2376, 0.4854, 0.7134], ["H", "2a", 0.2568, 0.1917, 0.276], ["H", "2a", 0.311, 0.2161, 0.8702], ["H", "2a", 0.3344, 0.1742, 0.4577], ["H", "2a", 0.3485, 0.8678, 0.4656], ["H", "2a", 0.4095, 0.516, 0.5699], ["H", "2a", 0.4207, 0.6741, 0.2559], ["H", "2a", 0.4404, 0.2088, 0.0634], ["H", "2a", 0.4859, 0.4694, 0.77], ["O", "2a", 0.1268, 0.6059, 0.3349], ["O", "2a", 0.2832, 0.5182, 0.5463], ["N", "2a", 0.3754, 0.019, 0.4176]], "relaxed_in": "r²SCAN+rVV10", "before_relaxation": {"source": "a measured one from the Crystallography Open Database", "space_group": "P2_1", "cell": {"a": 7.96, "b": 5.453, "c": 12.142, "beta": 95.38}, "sites": [["C", "2a", 0.0029, 0, 0.3847], ["C", "2a", 0.1133, 0.8686, 0.3093], ["C", "2a", 0.1425, 0.6907, 0.9569], ["C", "2a", 0.1776, 0.4208, 0.6339], ["C", "2a", 0.1789, 0.8823, 0.8903], ["C", "2a", 0.213, 0.6816, 0.0646], ["C", "2a", 0.2844, 0.0639, 0.9311], ["C", "2a", 0.2843, 0.9915, 0.3052], ["C", "2a", 0.3174, 0.8649, 0.1071], ["C", "2a", 0.3531, 0.0557, 0.039], ["C", "2a", 0.3915, 0.8621, 0.2253], ["H", "2a", 0.0098, 0.1752, 0.3722], ["H", "2a", 0.0444, 0.968, 0.461], ["H", "2a", 0.0556, 0.8778, 0.2344], ["H", "2a", 0.0701, 0.5667, 0.9294], ["H", "2a", 0.1318, 0.8883, 0.8174], ["H", "2a", 0.166, 0.602, 0.4014], ["H", "2a", 0.1844, 0.2435, 0.6303], ["H", "2a", 0.1895, 0.5495, 0.1091], ["H", "2a", 0.2247, 0.4724, 0.7069], ["H", "2a", 0.2642, 0.1593, 0.2782], ["H", "2a", 0.3099, 0.1937, 0.8858], ["H", "2a", 0.339, 0.1232, 0.451], ["H", "2a", 0.368, 0.8732, 0.45], ["H", "2a", 0.3715, 0.5172, 0.5731], ["H", "2a", 0.4077, 0.6931, 0.2488], ["H", "2a", 0.4247, 0.1807, 0.0664], ["H", "2a", 0.4984, 0.4396, 0.7703], ["O", "2a", 0.1296, 0.6165, 0.3363], ["O", "2a", 0.2705, 0.5256, 0.5529], ["N", "2a", 0.3817, 0.0065, 0.4135]]}}, "values": {"formation_energy_eV_per_atom": -0.231, "energy_above_hull_meV_per_atom": 129, "cohesive_energy_eV_per_atom": 4.59, "band_gap_eV": 4.4, "gap_is_direct": false, "least_direct_gap_eV": 4.51, "density_g_per_cm3": 1.29, "volume_Å3_per_atom": 8.08, "magnetic_order": "none", "covalent_groups_of_non_metals_per_formula_unit": {"C11H17NO2": 1}, "dimensions_of_bonding": 0, "is_polar": true, "nearest_neighbours_Å": {"H–O": 0.98, "H–N": 1.02, "C–H": 1.08, "C–C": 1.39}, "neighbours": {"C1 and C11": "2 H at 1.09 to 1.10 Å (107 to 108° apart) and 2 C at 1.50 to 1.53 Å (C–C–C 112 to 114°)", "C2": "1 H at 1.09 Å, 1 O at 1.43 Å and 2 C at 1.52 and 1.53 Å", "C3, C5, C6, C7 and C10": "1 H at 1.08 to 1.09 Å and 2 C at 1.39 to 1.40 Å (C–C–C 119 to 121°)", "C4": "2 H at 1.10 Å (108° apart), 1 O at 1.43 Å and 1 C at 1.51 Å (O–C–C 110°)", "C8": "1 H at 1.10 Å, 1 N at 1.48 Å and 2 C at 1.53 Å", "C9": "3 C (2 at 1.40 and 1 at 1.50 Å)", "H1, H2, H3, H4, H5, H7, H8, H9, H10, H11, H15, H16 and H17": "1 C at 1.08 to 1.10 Å", "H6": "1 O at 0.98 Å, facing 1 O at 1.79 Å (O–H···O 174°)", "H12 and H13": "1 N at 1.02 Å, facing 1 O at 2.17 Å (N–H···O 172°)", "H14": "1 O at 1.01 Å, facing 1 N at 1.69 Å (O–H···N 169°)", "O1 and O2": "1 H at 0.98 to 1.01 Å and 1 C at 1.43 Å", "N": "2 H at 1.02 Å (106° apart) and 1 C at 1.48 Å"}, "lowest_mixture_of_other_formulas": [{"formula": "CH4", "space_group": "I-43m", "share_of_atoms": 0.403, "formation_energy_eV_per_atom": -0.258, "structure_is_from": "the Materials Project"}, {"formula": "C", "share_of_atoms": 0.274}, {"formula": "NH3·H2O", "space_group": "Pbca", "share_of_atoms": 0.226, "formation_energy_eV_per_atom": -0.675}, {"formula": "H2O", "space_group": "R-3", "share_of_atoms": 0.097, "formation_energy_eV_per_atom": -1.067, "structure_is_from": "the Materials Project"}], "energy_above_that_mixture_meV_per_atom": 129}, "measured": ["Measured at an unlisted temperature: a = 7.960 Å, b = 5.453 Å, c = 12.142 Å and β = 95.38° (Tan et al., Acta Crystallographica E, 2005; COD 2207482). The relaxed volume is 4.5% smaller. In the measured cell, the relaxed fractional coordinates put every atom but H within 0.14 Å of its measured place, and every H within 0.31 Å. A measured place of H is often rough, above all where it was found with X-rays, which hardly see H and put it too near the atom that it is bonded to."], "notes_on_the_results": {"notes": ["DFT reaches this structure both by itself and after a learned potential has taken the relaxation's first steps. No distortion of lower symmetry was looked for, except any that an order of spins or orbitals brings, so the crystal may be unstable against one.", "The strongest bonds, judged by their lengths, form separate C₁₁H₁₇O₂N groups, and the shortest contact between those is H–N at 1.69 Å. Between atoms other than H it is O–N at 2.70 Å.", "No moments survive from a start with parallel spins.", "The band gap is indirect, from the zone-boundary point k = (0.5, 0, −0.5) to the zone-boundary point k = (0, 0, 0.5). The least direct gap lies at a point near k = (0.31, 0, −0.47). Here k is in the reciprocal axes of the conventional cell."]}, "run_times": {"relaxation_and_ground_state": ["The learned potential PET-MAD, first guess at the structure, which DFT may not use (62 atoms): 47 s on 4 vCPUs (AMD EPYC).", "r²SCAN+rVV10 single point, 2 runs (62 atoms, 18 k-points, spin-polarised): 15 to 28 s each on 16 vCPUs.", "r²SCAN+rVV10 relaxation, 4 runs (62 atoms): from 17 s (12 k-points, 10 steps) to 27 s (80 k-points, 2 steps) on 16 vCPUs (AMD EPYC), summing to 90 s.", "r²SCAN+rVV10 single point with band energies, 3 runs (62 atoms, 24 k-points): from 14 s (bands at 40 k-points) to 41 s (bands at 73 k-points) on 16 vCPUs, summing to 69 s.", "Together these used 57 vCPU-minutes."]}}